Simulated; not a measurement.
{"formula": "Mg5ZrIr6", "space_group": "Cmmm", "property": "plasma frequency and Fermi velocity", "method": {"name": "r²SCAN", "program": "The DFT code and BoltzTraP2 26.3.1", "known_error": "In our tests on 28 metals, its plasma frequencies missed the measured ones by 13% in the median and were mostly too high, most of all in the magnets Fe and FeSn, at 1.7 and 2.6 times the measured."}, "notes": ["BoltzTraP2 interpolated the bands from 3381 irreducible k-points. The sums over the Fermi surface are at 300 K, without spin–orbit coupling. The plasma frequency is Drude's, unscreened. All electrons are taken to have one mean free path λ, which isn't calculated. Correlations that make electrons heavier are left out."], "values": {"plasma_frequency_eV": 6.57, "rms_fermi_velocity_1e5_m_per_s": 8.32, "resistivity_times_mean_free_path_1e-16_ohm_m2": 9.86, "lowest_plasma_frequency_eV": 6.31, "highest_plasma_frequency_eV": 6.86, "resistivity_times_mean_free_path_along_best_axis_1e-16_ohm_m2": 9.12, "resistivity_times_mean_free_path_along_worst_axis_1e-16_ohm_m2": 10.5}, "structure": {"cell": {"a": 4.423, "b": 13.222, "c": 6.254}, "sites": [["Mg", "2a", 0, 0, 0], ["Mg", "4i", 0, 0.3339, 0], ["Mg", "4j", 0, 0.3309, 0.5], ["Zr", "2d", 0, 0, 0.5], ["Ir", "4l", 0, 0.5, 0.2459], ["Ir", "8n", 0, 0.1677, 0.2471]], "relaxed_in": "r²SCAN", "starting_structure": "a calculated one from the Alexandria database"}, "ground_state": {"method": "r²SCAN", "program": "dft", "energy_above_hull_meV_per_atom": 34, "magnetic_order": "none"}, "notes_on_the_results": {"notes": ["The plasma frequency is 6.86 eV along a, 6.55 along b and 6.31 along c, with a root mean square of 6.57. On their own k-mesh, these sums have 0.36 states per eV and atom at the Fermi level.", "The resistivity times λ is 9.12 × 10⁻¹⁶ Ω m² along a, 10.1 along b and 10.5 along c, with a harmonic mean of 9.86."]}, "run_times": {"this_property": ["r²SCAN single point with band energies, 12 runs (12 atoms, 270 k-points): from 9 s (bands at 83 k-points) to 30 s (bands at 1,127 k-points) on 16 vCPUs (AMD EPYC), summing to 3.7 min.", "BoltzTraP2, band interpolation and Boltzmann transport, 4 runs (12 atoms, 7 bands): from 11 s (192 irreducible k-points) to 20 s (1,283 irreducible k-points) on 4 vCPUs (Intel Xeon), summing to 57 s.", "BoltzTraP2, band interpolation and Boltzmann transport (12 atoms, 7 bands, 3,381 irreducible k-points): 92 s on 32 vCPUs (AMD EPYC).", "Together these used 1.9 vCPU-hours."]}}